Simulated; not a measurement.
{"formula": "C20H14F2O3", "space_group": "P-1", "property": "band gap", "method": {"name": "HSE06, without phonons or spin–orbit coupling, but for the values that name the coupling", "program": "dft", "known_error": ""}, "notes": ["HSE06's band edges were sought on its k-mesh, at points where the ground state's bands lie at or near their edges, and where its own levels pointed to a narrower gap. So a place that symmetry doesn't fix is usually taken from those bands, and is only rough.", "Coordinates of k are in the reciprocal axes of the conventional cell."], "structure": {"cell": {"a": 6.402, "b": 9.238, "c": 13.203, "alpha": 101.7, "beta": 99.96, "gamma": 93.06}, "sites": [["C", "2i", 0.013, 0.3095, -0.0039], ["C", "2i", 0.0177, 0.6186, 0.8224], ["C", "2i", 0.0898, 0.2167, 0.6339], ["C", "2i", 0.0931, 0.3497, 0.7053], ["C", "2i", 0.0835, 0.0173, 0.21], ["C", "2i", 0.1106, 0.6808, 0.9262], ["C", "2i", 0.1172, 0.924, 0.2805], ["C", "2i", 0.1544, 0.2128, 0.5381], ["C", "2i", 0.1518, 0.4824, 0.679], ["C", "2i", 0.1975, 0.4324, 0.2061], ["C", "2i", 0.2171, 0.3452, 0.5148], ["C", "2i", 0.2251, 0.3632, 0.0251], ["C", "2i", 0.2195, 0.4833, 0.5833], ["C", "2i", 0.2343, 0.0358, 0.1482], ["C", "2i", 0.291, 0.6162, 0.5472], ["C", "2i", 0.2992, 0.848, 0.2909], ["C", "2i", 0.3205, 0.4242, 0.1285], ["C", "2i", 0.3493, 0.7636, 0.6227], ["C", "2i", 0.4134, 0.9589, 0.1588], ["C", "2i", 0.4476, 0.8645, 0.2278], ["H", "2i", 0.061, 0.9268, 0.7973], ["H", "2i", 0.0559, 0.7381, 0.0855], ["H", "2i", 0.044, 0.3511, 0.7796], ["H", "2i", 0.1506, 0.1075, 0.4837], ["H", "2i", 0.2119, 0.1071, 0.0923], ["H", "2i", 0.2068, 0.8101, 0.6455], ["H", "2i", 0.2658, 0.4803, 0.288], ["H", "2i", 0.278, 0.7209, 0.9463], ["H", "2i", 0.2652, 0.3461, 0.4403], ["H", "2i", 0.3242, 0.7764, 0.3469], ["H", "2i", 0.4271, 0.8394, 0.5844], ["H", "2i", 0.4528, 0.7528, 0.6952], ["H", "2i", 0.4874, 0.4649, 0.1476], ["H", "2i", 0.4109, 0.1944, 0.7676], ["O", "2i", 0.0322, 0.0833, 0.6559], ["O", "2i", 0.1445, 0.615, 0.7467], ["O", "2i", 0.3096, 0.604, 0.455], ["F", "2i", 0.3449, 0.3557, 0.9495], ["F", "2i", 0.4374, 0.0229, 0.8996]], "relaxed_in": "r²SCAN+rVV10", "starting_structure": "a measured one from the Crystallography Open Database"}, "values": {"band_gap_eV": 3.95, "gap_type": "indirect, but nearly direct", "valence_top_at": "zone-boundary point k = (0.5, 0.5, −0.5)", "conduction_bottom_at": "near k = (−0.3, 0.48, 0.06)", "least_direct_gap_eV": 3.96, "least_direct_gap_at": "zone-boundary point k = (0.5, 0.5, −0.5)", "band_gap_with_spin_orbit_eV": 3.95}, "ground_state": {"method": "r²SCAN+rVV10", "program": "dft", "energy_above_hull_meV_per_atom": 263, "band_gap_eV": 3.14, "magnetic_order": "none"}, "notes_on_the_results": {"notes": ["At their nearest, the two edges' k-points lie 0.27 Å⁻¹ apart.", "Spin–orbit coupling doesn't change the gap in r²SCAN on this structure, and so is taken not to change HSE06's.", "The remaining notes are on the crystal's structure and ground state.", "Its volume ends 10% smaller than in the measured structure from which it began. The calculation leaves out thermal and zero-point expansion."]}, "run_times": {"this_property": ["HSE06 single point with band energies (78 atoms, 12 k-points, bands at 7 k-points): 35 s on 32 vCPUs (Intel Xeon).", "r²SCAN single point, 2 runs (78 atoms): 9 s (16 k-points) and 20 s (60 k-points) on 16 vCPUs (AMD EPYC).", "r²SCAN single point with band energies, 2 runs (78 atoms, 16 k-points): 20 s (bands at 38 k-points) and 31 s (bands at 90 k-points) on 16 vCPUs (AMD EPYC).", "r²SCAN+SOC single point with band energies (78 atoms, 16 k-points, with a search for the band edges over many further k-points): 23 s on 16 vCPUs (AMD EPYC).", "Together these used 46 vCPU-minutes.", "Of these, the runs added for a study of the band edges with spin–orbit coupling (methods run: r²SCAN, r²SCAN+SOC) used 27 vCPU-minutes.", "A calculation may also rest on runs that weren't added for it."]}}